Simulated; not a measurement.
{"formula": "La2Ag2Al3", "space_group": "Cmcm", "property": "relaxed structure and formation energy", "method": {"name": "r²SCAN", "program": "dft", "known_error": "On alloys and other crystals with few anions or none in our tests, it missed measured formation enthalpies by 0.05 eV per atom and volumes by 1.5% on average. Its competing phases and elements may have used any of our builds. Put on one zero, their energies agreed within 0.13 meV per atom in nine of ten, but about one magnetic run in fifty ended in another state."}, "notes": ["A learned potential took the relaxation's first steps, and DFT finished it. No distortion of lower symmetry was looked for, except any that an order of spins or orbitals brings, so the crystal may be unstable against one.", "The hull is built from a list of measured and predicted phases of these elements, in the same method. Most of those were relaxed by a learned potential and then loosely by DFT, which in a few left the potential's cell as it was.", "In our tests the cohesive energies of 22 transition metals missed by 0.4 eV per atom on average, and a compound carries its elements' errors in proportion.", "The states at the Fermi level are averaged over about 0.1 eV.", "A label such as La1 counts that element's sites, in the structure's order.", "The formation energy is relative to double hcp La, fcc Ag and fcc Al.", "Our list of phases has no other structure of this formula, so none was compared."], "caution": "Some of these results are doubtful; see the notes after them.", "structure": {"cell": {"a": 4.555, "b": 19.44, "c": 7.475}, "sites": [["La", "4c", 0, 0.0568, 0.25], ["La", "4c", 0, 0.8418, 0.25], ["Ag", "8f", 0, 0.311, 0.5566], ["Al", "4c", 0, 0.2247, 0.25], ["Al", "8f", 0, 0.4414, 0.0767]], "relaxed_in": "r²SCAN", "before_relaxation": {"source": "a calculated one from the Alexandria database", "space_group": "Cmcm", "cell": {"a": 4.535, "b": 19.438, "c": 7.523}, "sites": [["La", "4c", 0, 0.0563, 0.25], ["La", "4c", 0, 0.8431, 0.25], ["Ag", "8f", 0, 0.3106, 0.5552], ["Al", "4c", 0, 0.2251, 0.25], ["Al", "8f", 0, 0.4413, 0.0766]]}}, "values": {"formation_energy_eV_per_atom": -0.368, "energy_above_hull_meV_per_atom": 81, "cohesive_energy_eV_per_atom": 3.85, "band_gap_eV": 0.0, "states_at_fermi_level_per_eV_per_atom": 0.71, "unenhanced_sommerfeld_coefficient_mJ_per_K2_per_mol_of_atoms": 1.66, "density_g_per_cm3": 5.76, "volume_Å3_per_atom": 23.64, "magnetic_order": "ferromagnetic", "kind_of_order_is_decided_in_this_method": false, "net_moment_μB_per_formula_unit": 0.42, "dimensions_of_bonding": 3, "is_polar": false, "nearest_neighbours_Å": {"Al–Al": 2.55, "Ag–Al": 2.72, "La–Al": 3.22}, "neighbours": {"La1": "9 Al (1 at 3.27, 4 at 3.34 and 4 at 3.45 Å) and 4 Ag at 3.73 Å", "La2": "6 Al (2 at 3.22 and 4 at 3.26 Å) and 6 Ag (4 at 3.29 and 2 at 3.30 Å)", "Ag": "4 Al (1 at 2.72, 2 at 2.79 and 1 at 2.84 Å), 1 Ag at 2.89 Å and 5 La (2 at 3.29, 1 at 3.30 and 2 at 3.73 Å) [2 more Ag at 3.40 Å]", "Al1": "6 Ag (4 at 2.79 and 2 at 2.84 Å) and 3 La (2 at 3.22 and 1 at 3.27 Å)", "Al2": "2 Al at 2.55 and 2.59 Å, 1 Ag at 2.72 Å and 6 La (2 at 3.26, 2 at 3.34 and 2 at 3.45 Å)"}, "lowest_mixture_of_other_formulas": [{"formula": "LaAgAl", "space_group": "Imm2", "share_of_atoms": 0.643, "formation_energy_eV_per_atom": -0.439, "structure_is_by_analogy": true}, {"formula": "LaAgAl3", "space_group": "Cmcm", "share_of_atoms": 0.357, "formation_energy_eV_per_atom": -0.469, "structure_is_from": "Alexandria"}], "energy_above_that_mixture_meV_per_atom": 81}, "notes_on_the_results": {"notes": ["The magnetic order is undecided, since the lowest states are too close to rank with confidence. DFT often gives a metal weak moments that the real one lacks, so this one's may not be real."]}, "run_times": {"relaxation_and_ground_state": ["The learned potential PET-MAD, first guess at the structure, which DFT may not use (14 atoms): 13 s on 4 vCPUs (AMD EPYC).", "r²SCAN single point, 2 runs (14 atoms): 24 s (135 k-points, light settings) and 59 s (36 k-points, spin-polarised) on 4 vCPUs (Intel Xeon).", "r²SCAN single point, 10 runs: from 11 s (14 atoms, 135 k-points, spin-polarised, light settings) to 4.2 min (28 atoms, 72 k-points, spin-polarised, light settings) on 16 vCPUs, summing to 10 min.", "r²SCAN relaxation (14 atoms, 120 k-points, spin-polarised, 6 steps): 57 s on 16 vCPUs (Intel Xeon).", "r²SCAN single point with band energies (14 atoms, 360 k-points, bands at 152 k-points, spin-polarised): 96 s on 16 vCPUs (Intel Xeon).", "Together these used 3.6 vCPU-hours."]}}